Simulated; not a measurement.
{"formula": "Ba2Pd(PO4)2", "space_group": "C2/m", "property": "Seebeck coefficient against doping and temperature", "of": {"carriers": "electrons"}, "method": {"name": "Boltzmann equation at a constant relaxation time, on HSE06's bands with spin–orbit coupling, as our own script fitted them to its levels and r²SCAN's", "program": "The DFT code and BoltzTraP2 26.3.1", "known_error": "In our only tests with gaps over 1 eV in r²SCAN, on three oxides and TiCoSb, whose gaps reach 2.2 eV, it fell short of all 14 measured coefficients, typically by a third."}, "notes": ["BoltzTraP2 interpolated the bands from 205 k-points that symmetry leaves distinct, and misses further points near the edges by about 1 meV.", "Each mass is that of one parabolic band with as many electrons and the same conductivity or Seebeck coefficient.", "While one sign of carrier conducts, the coefficient depends on how the relaxation time changes with energy, and not on its length. The second set of values has scattering in proportion to the density of states, which in doped crystals missed measurements by more, nearly always falling short, and sometimes had the wrong sign.", "The highest power factor is sought among the dopings of 10¹⁷ to 10²¹ per cm³ that give the coefficient the carriers' own sign, and leave the Fermi level within 0.5 eV of the gap.", "Doping only moves the Fermi level in the static crystal's bands, which is crude at 10²¹ per cm³. Phonon drag and polarons are left out, and whether the crystal can be so doped or so heated isn't calculated.", "The remaining notes are on the crystal's structure and ground state.", "In our tests on compounds of Rh, Ir, Pd, Pt or Au with oxygen or a halogen, the gap in r²SCAN was typically 30 to 50% narrower than HSE06's, which may itself be too wide."], "caution": "Some of these results are doubtful; see the notes after them.", "structure": {"cell": {"a": 12.248, "b": 5.196, "c": 6.909, "beta": 104.83}, "sites": [["Ba", "4i", 0.3283, 0, 0.2867], ["Pd", "2a", 0, 0, 0], ["P", "4i", 0.3644, 0, 0.7949], ["O", "4i", 0.2446, 0, 0.6554], ["O", "4i", 0.453, 0, 0.6777], ["O", "8j", 0.1274, 0.2598, 0.0648]], "relaxed_in": "r²SCAN", "starting_structure": "a calculated one, made by putting other elements into a structure from the Materials Project or the Crystallography Open Database and relaxing it with the learned potential PET-OMat"}, "values": {"net_doping_per_cm3": [1e+18, 1e+19, 1e+20, 1e+21], "seebeck_coefficient_microvolt_per_K": {"300 K": [-720, -522, -322, -111], "600 K": [-749, -551, -352, -143], "900 K": [-765, -567, -367, -160]}, "seebeck_coefficient_with_scattering_by_density_of_states_microvolt_per_K": {"300 K": [-760, -562, -362, -147], "600 K": [-786, -588, -388, -177], "900 K": [-797, -599, -399, -190]}, "seebeck_coefficient_by_axis_microvolt_per_K": {"best conducting": {"300 K": [-721, -522, -322, -111], "600 K": [-750, -551, -352, -143], "900 K": [-765, -567, -367, -160]}, "second": {"300 K": [-701, -503, -304, -102], "600 K": [-739, -541, -342, -136], "900 K": [-760, -561, -362, -159]}, "third": {"300 K": [-693, -494, -294, -83], "600 K": [-727, -528, -329, -124], "900 K": [-750, -552, -352, -147]}}, "conductivity_over_relaxation_time_1e18_per_ohm_m_s": {"300 K": [0.012, 0.12, 1.2, 12], "600 K": [0.012, 0.12, 1.2, 12], "900 K": [0.012, 0.12, 1.1, 11]}, "conductivity_over_relaxation_time_by_axis_1e18_per_ohm_m_s": {"best conducting": {"300 K": [0.037, 0.37, 3.7, 36], "600 K": [0.036, 0.36, 3.5, 35], "900 K": [0.034, 0.34, 3.4, 33]}, "second": {"300 K": [0.00016, 0.0016, 0.016, 0.15], "600 K": [0.00014, 0.0014, 0.014, 0.13], "900 K": [0.00013, 0.0013, 0.013, 0.13]}, "third": {"300 K": [8.3e-05, 0.00083, 0.0081, 0.062], "600 K": [6.5e-05, 0.00065, 0.0064, 0.054], "900 K": [5.7e-05, 0.00057, 0.0057, 0.051]}}, "fermi_level_above_the_conduction_band_bottom_eV": {"300 K": [-0.17, -0.11, -0.05, 0.03], "600 K": [-0.37, -0.25, -0.13, 0.02], "900 K": [-0.57, -0.4, -0.21, 0.0]}, "conductivity_mass_in_electron_masses": {"300 K": [2.3, 2.3, 2.3, 2.3], "600 K": [2.4, 2.4, 2.4, 2.4], "900 K": [2.4, 2.4, 2.5, 2.5]}, "seebeck_mass_in_electron_masses": {"300 K": [5.8, 5.8, 5.6, 4.1], "600 K": [3.6, 3.6, 3.6, 2.9], "900 K": [2.7, 2.7, 2.7, 2.2]}, "highest_power_factor_over_relaxation_time_1e10_W_per_m_K2_s": {"300 K": 19, "600 K": 26, "900 K": 30}, "doping_at_that_power_factor_per_cm3": {"300 K": 4e+20, "600 K": 6e+20, "900 K": 7e+20}, "seebeck_coefficient_at_that_power_factor_microvolt_per_K": {"300 K": -188, "600 K": -187, "900 K": -189}, "gap_of_these_bands_eV": 3.6}, "ground_state": {"method": "r²SCAN", "program": "dft", "energy_above_hull_meV_per_atom": 6, "magnetic_order": "none"}, "notes_on_the_results": {"notes": ["The bands are r²SCAN's, corrected by a fit to HSE06's own levels at 42 k-points. Near the edges the fit misses a point that is left out of it by about 4 meV, on average.", "The bands have a gap of 3.60 eV, against a gap of 1.91 eV in r²SCAN with spin–orbit coupling.", "Within 0.3 eV of their bottom, the conduction bands have minima at the zone-boundary point k = (0.5, 0.5, 0) (one valley). Here k is in the reciprocal axes of the conventional cell. Valleys with a barrier of under 15 meV between them count as one.", "The values without an axis are for grains of all orientations side by side. In so low a symmetry the axes are the conductivity's principal ones, which are found anew at each doping and temperature. It can conduct under 5% as well along the second and along the third as it does at best, so the coefficient there is of little use."]}, "run_times": {"this_property": ["r²SCAN+SOC single point with band energies, 4 runs (13 atoms, 48 k-points): from 11 s (bands at 12 k-points) to 37 s (bands at 156 k-points) on 16 vCPUs (AMD EPYC), summing to 83 s.", "Gaussian-process model of a hybrid's correction to the bands, 3 runs: 1 to 2 s each on 4 vCPUs (AMD EPYC), summing to 4 s.", "HSE06+SOC single point with band energies, 2 runs (13 atoms, 30 k-points, light settings): 83 s (bands at 12 k-points) and 89 s (bands at 18 k-points) on 16 vCPUs (AMD EPYC).", "BoltzTraP2, band interpolation and Boltzmann transport (13 atoms, 6 bands, 205 irreducible k-points): 4 s on 4 vCPUs (AMD EPYC).", "BoltzTraP2, band interpolation and search for valleys (13 atoms, 6 bands, 205 irreducible k-points): 2 s on 4 vCPUs (AMD EPYC).", "Together these used 69 vCPU-minutes."]}}